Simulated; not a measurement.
{"formula": "Ba2TiSi2O8", "space_group": "P4bm", "property": "core-level binding energy in X-ray photoemission", "of": {"line": "Ti 2p3/2"}, "method": {"name": "HSE06 without the valence electrons' spin–orbit coupling, with a core electron taken out of one atom in a supercell of 52 atoms, and the valence electrons relaxed (ΔSCF)", "program": "dft", "known_error": "In our tests without moments, this calculation in HSE06 missed 25 measured lines of B to Ti by 0.45 eV on average, mostly on the low side."}, "notes": ["The hole leaves the supercell charged. The DFT code adds 0.72 eV for its periodic images, with the electrons' permittivity of 3.1 to 3.2 that it gives in r²SCAN.", "Counted from the valence band's top, an energy tells as much of that top as of the atom's charge, and a spectrum that is counted from the Fermi level would lie higher.", "The energies are the calculation's own, with no measured line to set their scale. In the supercell, the DFT code's search for a lower state of the electrons was off. Satellites, vibrations and surfaces are left out.", "The remaining notes are on the crystal's structure and ground state.", "In a wide-gap oxide of Ti, V, Nb, Ta, Mo or W, the gap in r²SCAN is typically 0 to 15% below the measured edge of absorption, by our tests."], "values": {"binding_energy_from_the_valence_band_top_eV": 454.85, "counted_from": "the valence band's top"}, "structure": {"cell": {"a": 8.552, "c": 5.214}, "sites": [["Ba", "4c", 0.1731, 0.6731, 0], ["Ti", "2a", 0, 0, 0.4596], ["Si", "4c", 0.3719, 0.8719, 0.4831], ["O", "2a", 0, 0, 0.7833], ["O", "2b", 0.5, 0, 0.3673], ["O", "4c", 0.3736, 0.8736, 0.7884], ["O", "8d", 0.0772, 0.2073, 0.3518]], "relaxed_in": "r²SCAN", "starting_structure": "a measured one from the Crystallography Open Database"}, "ground_state": {"method": "r²SCAN", "program": "dft", "energy_above_hull_meV_per_atom": 0, "magnetic_order": "none"}, "notes_on_the_results": {"notes": ["The same calculation in plain r²SCAN gives 457.85 eV. Part of that difference is the core's own, and alike in all of the element's crystals."]}, "run_times": {"this_property": ["HSE06 single point (26 atoms, 16 k-points): 25 s on 16 vCPUs (AMD EPYC).", "r²SCAN DFPT permittivity and Born charges with their ground state (26 atoms, 24 k-points, further k-points of its own for the field's response): 20 s on 16 vCPUs (AMD EPYC).", "pydefect, image-charge correction: 2 s on 4 vCPUs (Intel Xeon).", "HSE06 ΔSCF core-level binding energy from a ground state and a spin-polarised core-hole run (52 atoms, 2×2×2 k-mesh): 20 min on 16 vCPUs (AMD EPYC).", "r²SCAN single point (26 atoms, 16 k-points): 11 s on 4 vCPUs (AMD EPYC).", "r²SCAN ΔSCF core-level binding energy from a ground state and a spin-polarised core-hole run (52 atoms, 2×2×2 k-mesh): 29 s on 16 vCPUs (AMD EPYC).", "Together these used 5.7 vCPU-hours."]}}